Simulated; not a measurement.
{"formula": "Y3Fe6Al2", "space_group": "Im-3m", "property": "orbital make-up of the electronic states", "method": {"name": "r²SCAN, with Löwdin's projections of the states", "program": "our DFT code", "known_error": "In our tests on 61 crystals, our DFT code and VASP agreed within 0.05 eV on a centre and 1 point on a share nine times in ten, but another choice of orbitals often changes a share by 10 to 60% of itself, and typically moves a centre by 0.1 eV, or by 0.3 for an early metal's d and 0.7 for a metal's p."}, "notes": ["Our DFT code projects the states on free atoms' orbitals, made orthogonal by Löwdin's method, and our own script averages over energy, so counts and shares are approximate.", "A shell's centre is the mean energy of the middle 80% of its filled states, over all its element's atoms, and its marks are the means around their 10% and 90% points. Its count includes its share of the bonds, so a formally empty shell has one too.", "Energies are from the Fermi level, and states are counted down to −12 eV, or −17 for Y 4d and Al 3p. A shell may have gaps between its marks, so its centre is a mean and needn't be a level. Weight in a distant band can pull a mark far out, and the centre too.", "Densities of states are of both spins, and are converged to about 5%, except beside narrow peaks and in dips. Those at the Fermi level are averaged over about 0.1 eV, so beside a steep edge they take in its tail.", "The rest of the states lies in shells that aren't named, such as most elements' outer s, or in no orbital, as between the atoms. Most metals' empty p shells aren't projected on, so their neighbours' counts and shares take in part of that weight.", "The d shell of Y is wide enough to take in part of the neighbours' states, so its weight in the filled states and at the Fermi level can be too high.", "The remaining notes are on the crystal's structure and ground state.", "r²SCAN puts the magnetic metals Cr, Fe and Co too low in energy beside many of their compounds, so one that has been made can seem unstable, most of all where that element is among its competing phases.", "r²SCAN can give a metal moments that are too large, or that the real one lacks, and can choose the wrong order."], "structure": {"cell": {"a": 9.072}, "sites": [["Y", "12e", 0.2767, 0, 0], ["Fe", "24h", 0, 0.3406, 0.3406], ["Al", "8c", 0.25, 0.25, 0.25]], "relaxed_in": "r²SCAN", "starting_structure": "a guess, made by putting other elements into another crystal's structure, and relaxing or resizing it with learned potentials"}, "values": {"filled_shells": {"Y 4d": {"electrons_per_atom": 2.3, "centre_eV": -1.95, "lower_mark_eV": -4.8, "upper_mark_eV": -0.4}, "Fe 3d": {"electrons_per_atom": 6.7, "centre_eV": -2.47, "lower_mark_eV": -4.0, "upper_mark_eV": -0.7}, "Al 3p": {"electrons_per_atom": 2.6, "centre_eV": -2.71, "lower_mark_eV": -4.9, "upper_mark_eV": -0.6}}, "states_at_the_fermi_level_per_eV_per_atom": 0.64, "mean_states_per_eV_per_atom_in_ranges_from_the_fermi_level": {"−1.5 to 0 eV": 0.99, "−0.3 to 0 eV": 0.65, "0 to 0.3 eV": 0.81, "0 to 1.5 eV": 0.87}, "shares_at_the_fermi_level_percent": {"Fe 3d": 66, "Y 4d": 18, "Al 3p": 7, "the rest": 9}, "states_at_the_fermi_level_per_eV_per_atom_of_its_element": {"Y 4d": 0.42, "Fe 3d": 0.77, "Al 3p": 0.24}}, "ground_state": {"method": "r²SCAN", "program": "our DFT code", "energy_above_hull_meV_per_atom": 78, "magnetic_order": "ferromagnetic"}, "notes_on_the_results": {"notes": ["Within 1.5 eV of the Fermi level the density of states, per eV and atom and averaged over about 0.1 eV, is highest (1.38) at −0.55 eV. It stays above half of that from −0.78 to −0.23 eV. Within 1.5 eV of the Fermi level it is lowest (0.60) at −0.10 eV."]}, "run_times": {"this_property": ["Our DFT code, r²SCAN single point with density of states (22 atoms, 6×6×6 k-mesh, 10×10×10 k-mesh for the density of states, spin-polarised): 97 s on 16 vCPUs (Intel Xeon)."]}}